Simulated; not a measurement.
{"formula": "K3MoO(SH)S3", "space_group": "Pmn2_1", "property": "orbital make-up of the electronic states", "method": {"name": "r²SCAN+rVV10, with Löwdin's projections of the states", "program": "our DFT code", "known_error": "In our tests on 61 crystals, our DFT code and VASP agreed within 0.05 eV on a centre and 1 point on a share nine times in ten, but another choice of orbitals often changes a share by 10 to 60% of itself, and typically moves a centre by 0.1 eV, or by 0.3 for an early metal's d and 0.7 for a metal's p."}, "notes": ["Our DFT code projects the states on free atoms' orbitals, made orthogonal by Löwdin's method, and our own script averages over energy, so counts and shares are approximate.", "A shell's centre is the mean energy of the middle 80% of its filled states, over all its element's atoms, and its marks are the means around their 10% and 90% points. Its count includes its share of the bonds, so a formally empty shell has one too.", "Energies are from the valence-band top, and states are counted down to −12 eV, or −17 for K 3p. A shell may have gaps between its marks, so its centre is a mean and needn't be a level. Weight in a distant band can pull a mark far out, and the centre too.", "The shares of the highest filled and the lowest empty state are means over any states that are degenerate with them. Those within 0.3 eV can differ, since a flatter band nearby can outweigh that state.", "The rest of the states lies in shells that aren't named, such as most elements' outer s, or in no orbital, as between the atoms. Most metals' empty p shells aren't projected on, so their neighbours' counts and shares take in part of that weight.", "The remaining notes are on the crystal's structure and ground state.", "The gap in r²SCAN+rVV10 is typically 20 to 30% too narrow, by our tests."], "caution": "Some of these results are doubtful; see the notes after them.", "structure": {"cell": {"a": 9.506, "b": 6.329, "c": 8.021}, "sites": [["K", "2a", 0, 0.0014, 0], ["K", "4b", 0.229, 0.6087, 0.2578], ["Mo", "2a", 0, 0.9964, 0.5101], ["O", "2a", 0, 0.8694, 0.3184], ["H", "2a", 0, 0.593, 0.8258], ["S", "2a", 0, 0.3423, 0.4796], ["S", "2a", 0, 0.4985, 0.9764], ["S", "4b", 0.1883, 0.8993, 0.6515]], "relaxed_in": "r²SCAN+rVV10", "starting_structure": "a calculated one from the Materials Project"}, "values": {"filled_shells": {"K 3p": {"electrons_per_atom": 6.0, "centre_eV": -12.38, "lower_mark_eV": -12.6, "upper_mark_eV": -12.0}, "Mo 4d": {"electrons_per_atom": 4.4, "centre_eV": -3.53, "lower_mark_eV": -6.9, "upper_mark_eV": -2.3}, "O 2p": {"electrons_per_atom": 4.7, "centre_eV": -3.54, "lower_mark_eV": -4.4, "upper_mark_eV": -1.3}, "H 1s": {"electrons_per_atom": 0.8, "centre_eV": -6.41, "lower_mark_eV": -11.4, "upper_mark_eV": -3.6}, "S 3p": {"electrons_per_atom": 4.7, "centre_eV": -1.39, "lower_mark_eV": -3.3, "upper_mark_eV": -0.2}}, "shares_within_0.3_eV_of_the_valence_band_top_percent": {"S 3p": 94, "O 2p": 1, "Mo 4d": 1, "the rest": 4}, "shares_within_0.3_eV_of_the_conduction_band_bottom_percent": {"Mo 4d": 50, "S 3p": 34, "O 2p": 6, "the rest": 9}, "shares_of_the_highest_filled_state_percent": {"S 3p": 95, "O 2p": 2, "Mo 4d": 1, "the rest": 2}, "shares_of_the_lowest_empty_state_percent": {"Mo 4d": 52, "S 3p": 32, "O 2p": 5, "the rest": 11}}, "ground_state": {"method": "r²SCAN+rVV10", "program": "our DFT code", "energy_above_hull_meV_per_atom": 0, "magnetic_order": "none"}, "notes_on_the_results": {"notes": ["What a shell has below the lowest energy that is counted, as in the 2s bands of N, O and F, is left out, so its count can be short. That limit may run through a band here, so the marks and centres of H 1s may depend on it.", "The highest energy at which K 3p holds most of the states is −12.22 eV, and the next band begins 0.35 eV above that."]}, "run_times": {"this_property": ["Our DFT code, r²SCAN+rVV10 single point with density of states (20 atoms, 36 k-points, 378-point k-mesh for the density of states): 56 s on 16 vCPUs (AMD EPYC)."]}}